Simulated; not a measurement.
{"formula": "Sr2Ag5Sn3", "space_group": "Ibam", "property": "relaxed structure and formation energy", "method": {"name": "r²SCAN", "program": "dft", "known_error": "On alloys and other crystals with few anions or none in our tests, it missed measured formation enthalpies by 0.05 eV per atom and volumes by 1.5% on average. Its competing phases and elements may have used any of our builds. Put on one zero, their energies agreed within 0.13 meV per atom in nine of ten, but about one magnetic run in fifty ended in another state."}, "notes": ["A learned potential took the relaxation's first steps, and DFT finished it. No distortion of lower symmetry was looked for, except any that an order of spins or orbitals brings, so the crystal may be unstable against one.", "The values with spin–orbit coupling rest on a further run, with no atom moved. All the others leave it out.", "The hull is built from a list of measured and predicted phases of these elements, in the same method. Most of those were relaxed by a learned potential and then loosely by DFT, which in a few left the potential's cell as it was.", "In our tests the cohesive energies of 22 transition metals missed by 0.4 eV per atom on average, and a compound carries its elements' errors in proportion.", "The states at the Fermi level are averaged over about 0.1 eV.", "A label such as Ag1 counts that element's sites, in the structure's order.", "The formation energy is relative to fcc Sr (ferromagnetic in r²SCAN, unlike the real metal; the moments lower that metal by about 8 meV per Sr atom), fcc Ag and grey Sn.", "Our list of phases has no other structure of this formula, so none was compared.", "r²SCAN puts grey tin, the reference for Sn, about 0.1 eV per atom too far below white tin, the metal (against the real difference in Mehl et al., arXiv:2010.07168). So a metal's formation energy can be about 0.1 eV too high for each Sn atom, as our fit to measured intermetallics also finds, with a wide scatter. That changes its energy above the hull only where elemental Sn is a competing phase."], "values": {"formation_energy_eV_per_atom": -0.318, "energy_above_hull_meV_per_atom": 45, "cohesive_energy_eV_per_atom": 3.09, "band_gap_eV": 0.0, "states_at_fermi_level_per_eV_per_atom": 0.36, "unenhanced_sommerfeld_coefficient_mJ_per_K2_per_mol_of_atoms": 0.85, "density_g_per_cm3": 7.14, "volume_Å3_per_atom": 24.91, "magnetic_order": "none", "formation_energy_with_spin_orbit_eV_per_atom": -0.319, "band_gap_with_spin_orbit_eV": 0.0, "states_at_fermi_level_with_spin_orbit_per_eV_per_atom": 0.36, "dimensions_of_bonding": 3, "is_polar": false, "nearest_neighbours_Å": {"Ag–Sn": 2.69, "Sr–Ag": 3.39}, "neighbours": {"Sr": "10 Ag at 3.39 to 3.75 Å and 6 Sn at 3.50 to 3.82 Å [1 more Sn at 4.21 Å]", "Ag1": "4 Sn at 2.80 Å, 4 Ag (2 at 3.32 and 2 at 3.44 Å) and 4 Sr at 3.60 Å", "Ag2": "3 Sn (2 at 2.77 and 1 at 3.02 Å), 5 Ag (2 at 2.81, 2 at 3.32 and 1 at 3.44 Å) and 4 Sr (2 at 3.71 and 2 at 3.75 Å)", "Ag3": "3 Sn (1 at 2.69 and 2 at 2.81 Å), 2 Ag at 2.81 Å and 4 Sr (1 at 3.39, 1 at 3.52 and 2 at 3.59 Å)", "Sn1": "6 Ag (4 at 2.81 and 2 at 3.02 Å), 2 Sn at 3.32 Å and 4 Sr at 3.82 Å [distorted cuboctahedron]", "Sn2": "5 Ag (1 at 2.69, 2 at 2.77 and 2 at 2.80 Å) and 4 Sr (1 at 3.50, 2 at 3.57 and 1 at 3.60 Å) [1 more Sr at 4.21 Å]"}, "lowest_mixture_of_other_formulas": [{"formula": "SrAg2Sn2", "space_group": "I4/mmm", "share_of_atoms": 0.5, "formation_energy_eV_per_atom": -0.381, "structure_is_from": "the Materials Project"}, {"formula": "SrAgSn", "space_group": "Imm2", "share_of_atoms": 0.3, "formation_energy_eV_per_atom": -0.578, "structure_is_by_analogy": true}, {"formula": "Ag", "share_of_atoms": 0.2}], "energy_above_that_mixture_meV_per_atom": 45}, "structure": {"cell": {"a": 11.626, "b": 12.919, "c": 6.634}, "sites": [["Sr", "8j", 0.2377, 0.124, 0], ["Ag", "4a", 0, 0, 0.25], ["Ag", "8g", 0, 0.2662, 0.25], ["Ag", "8j", 0.1456, 0.3838, 0], ["Sn", "4b", 0.5, 0, 0.25], ["Sn", "8j", 0.1239, 0.865, 0]], "relaxed_in": "r²SCAN", "before_relaxation": {"source": "a calculated one from the Alexandria database", "space_group": "Ibam", "cell": {"a": 11.75, "b": 12.995, "c": 6.693}, "sites": [["Sr", "8j", 0.2383, 0.1246, 0], ["Ag", "4a", 0, 0, 0.25], ["Ag", "8g", 0, 0.2659, 0.25], ["Ag", "8j", 0.1466, 0.3841, 0], ["Sn", "4b", 0.5, 0, 0.25], ["Sn", "8j", 0.1236, 0.8653, 0]]}}, "notes_on_the_results": {"notes": ["The relaxed crystal is itself among the listed phases, one from Alexandria.", "No lower state came from starting with parallel or opposed spins."]}, "run_times": {"relaxation_and_ground_state": ["The learned potential PET-MAD, first guess at the structure, which DFT may not use (20 atoms): 19 s on 4 vCPUs (AMD EPYC).", "r²SCAN single point (20 atoms, 24 k-points, spin-polarised): 3 s on one H100 GPU.", "r²SCAN single point, 10 runs (20 atoms): from 20 s (96 k-points, light settings) to 7.8 min (81 k-points, spin-polarised, light settings) on 4 vCPUs, summing to 17 min.", "r²SCAN single point (40 atoms, 48 k-points, spin-polarised, light settings): 77 s on 16 vCPUs (AMD EPYC).", "r²SCAN relaxation (20 atoms, 96 k-points, 4 steps): 21 s on 16 vCPUs (AMD EPYC).", "r²SCAN relaxation (20 atoms, 180 k-points, 4 steps): 3.2 min on 4 vCPUs (Intel Xeon Platinum 8124M).", "r²SCAN single point with band energies (20 atoms, 96 k-points, bands at 108 k-points): 3.5 min on 4 vCPUs (Intel Xeon Platinum 8488C).", "r²SCAN single point with density of states (20 atoms, 45 k-points, 360-point k-mesh for the density of states): 55 s on 4 vCPUs (AMD EPYC 9R45).", "r²SCAN+SOC single point with density of states (20 atoms, 45 k-points, 360-point k-mesh for the density of states): 74 s on 16 vCPUs (AMD EPYC).", "Together these used 2.4 vCPU-hours and 3 s of an H100."]}}